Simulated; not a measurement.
{"formula": "NaSrInF6", "space_group": "P-31c", "property": "effective masses", "method": {"name": "r²SCAN without spin–orbit coupling or phonons, as the bare bands' conductivity masses, averaged over each edge's carriers at 300 K", "program": "The DFT code and BoltzTraP2 26.3.1", "known_error": "We have no test on bands as narrow as its holes', whose masses depend strongly on the functional, and whose real carriers often hop as small polarons, while in our tests the electrons' masses of 12 semiconductors were 8% off HSE06's."}, "notes": ["A carrier's mass is the harmonic mean over directions.", "The distance to the next band is the least at one k-point, among the states within 0.1 eV of the edge.", "Values are capped at 50 mₑ. A heavier mass is only rough, and the interpolation's noise can make it far too light.", "The remaining notes are on the crystal's structure and ground state.", "The gap of a halide in r²SCAN is typically 25 to 35% too narrow, by our tests."], "values": {"electron_mass_mₑ": 0.62, "electron_masses_by_direction_mₑ": {"in the ab plane": 0.62, "along c": 0.64}, "electron_density_of_states_mass_mₑ": 0.62, "effective_density_of_conduction_states_at_300_K_per_cm3": 1.2e+19, "conduction_bottom_at": "Γ", "distance_to_the_next_conduction_band_eV": 0.99, "hole_mass_mₑ": 27, "hole_masses_by_direction_mₑ": {"in the ab plane": "over 50", "along c": 13}, "hole_density_of_states_mass_mₑ": 41, "effective_density_of_valence_states_at_300_K_per_cm3": 6.6e+21, "valence_top_at": "Γ", "distance_to_the_next_valence_band_eV": 0.0}, "structure": {"cell": {"a": 5.674, "c": 10.27}, "sites": [["Na", "2c", "1/3", "2/3", 0.25], ["Sr", "2b", 0, 0, 0], ["In", "2d", "2/3", "1/3", 0.25], ["F", "12i", 0.026, 0.3627, 0.6379]], "relaxed_in": "r²SCAN", "starting_structure": "a calculated one from the Alexandria database"}, "ground_state": {"method": "r²SCAN", "program": "dft", "energy_above_hull_meV_per_atom": 32, "magnetic_order": "none"}, "notes_on_the_results": {"notes": ["Holes, whose edge lies at Γ: 57 mₑ in the ab plane and 13.0 along c, with a harmonic mean of 26.7. Their density-of-states mass, with all bands and valleys, is 40.9 mₑ. Two bands meet at the edge, to within 5 meV."]}, "run_times": {"this_property": ["r²SCAN single point with band energies (18 atoms, 48 k-points, bands at 35 k-points): 22 s on 4 vCPUs (Intel Xeon).", "r²SCAN single point with band energies, 4 runs (18 atoms, 48 k-points): from 8 s (bands at 114 k-points) to 27 s (bands at 320 k-points) on 16 vCPUs, summing to 74 s.", "BoltzTraP2, band interpolation and Boltzmann transport (18 atoms, 18 bands, 279 irreducible k-points): 7 s on 4 vCPUs (AMD EPYC).", "Together these used 22 vCPU-minutes."]}}